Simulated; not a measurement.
{"formula": "Ti3MoMn", "space_group": "Cmcm", "property": "orbital make-up of the electronic states", "method": {"name": "r²SCAN, with Löwdin's projections of the states", "program": "our DFT code", "known_error": "In our tests on 61 crystals, our DFT code and VASP agreed within 0.05 eV on a centre and 1 point on a share nine times in ten, but another choice of orbitals often changes a share by 10 to 60% of itself, and typically moves a centre by 0.1 eV, or by 0.3 for an early metal's d and 0.7 for a metal's p."}, "notes": ["Our DFT code projects the states on free atoms' orbitals, made orthogonal by Löwdin's method, and our own script averages over energy, so counts and shares are approximate.", "A shell's centre is the mean energy of the middle 80% of its filled states, over all its element's atoms, and its marks are the means around their 10% and 90% points. Its count includes its share of the bonds, so a formally empty shell has one too.", "Energies are from the Fermi level, and states are counted down to −12 eV, or −17 for Ti 3d and Mo 4d. A shell may have gaps between its marks, so its centre is a mean and needn't be a level. Weight in a distant band can pull a mark far out, and the centre too.", "Densities of states are of both spins, and are converged to about 5%, except beside narrow peaks and in dips. Those at the Fermi level are averaged over about 0.1 eV, so beside a steep edge they take in its tail.", "The rest of the states lies in shells that aren't named, such as most elements' outer s, or in no orbital, as between the atoms. Most metals' empty p shells aren't projected on, so their neighbours' counts and shares take in part of that weight.", "The remaining notes are on the crystal's structure and ground state.", "r²SCAN can give a metal moments that are too large, or that the real one lacks, and can choose the wrong order."], "caution": "The crystal's structure or ground state is in some doubt; see the notes after the results.", "values": {"filled_shells": {"Ti 3d": {"electrons_per_atom": 2.9, "centre_eV": -1.45, "lower_mark_eV": -3.2, "upper_mark_eV": -0.3}, "Mo 4d": {"electrons_per_atom": 5.6, "centre_eV": -1.76, "lower_mark_eV": -3.4, "upper_mark_eV": -0.7}, "Mn 3d": {"electrons_per_atom": 5.6, "centre_eV": -2.97, "lower_mark_eV": -3.7, "upper_mark_eV": -1.1}}, "states_at_the_fermi_level_per_eV_per_atom": 1.08, "mean_states_per_eV_per_atom_in_ranges_from_the_fermi_level": {"−1.5 to 0 eV": 1.29, "−0.3 to 0 eV": 1.01, "0 to 0.3 eV": 1.11, "0 to 1.5 eV": 0.99}, "shares_at_the_fermi_level_percent": {"Ti 3d": 59, "Mn 3d": 17, "Mo 4d": 8, "the rest": 15}, "states_at_the_fermi_level_per_eV_per_atom_of_its_element": {"Ti 3d": 1.07, "Mo 4d": 0.46, "Mn 3d": 0.94}}, "structure": {"cell": {"a": 4.483, "b": 15.963, "c": 4.424}, "sites": [["Ti", "4c", 0, 0.0529, 0.25], ["Ti", "4c", 0, 0.2506, 0.25], ["Ti", "4c", 0, 0.4425, 0.25], ["Mo", "4c", 0, 0.6517, 0.25], ["Mn", "4c", 0, 0.8493, 0.25]], "relaxed_in": "r²SCAN", "starting_structure": "a calculated one from the Alexandria database"}, "ground_state": {"method": "r²SCAN", "program": "our DFT code", "energy_above_hull_meV_per_atom": 30, "magnetic_order": "antiferromagnetic"}, "notes_on_the_results": {"notes": ["Within 1.5 eV of the Fermi level the density of states, per eV and atom and averaged over about 0.1 eV, is highest (1.99) at −1.20 eV. It stays above half of that from −1.53 to −0.28 eV, which reaches beyond those 1.5 eV. Within 1.5 eV of the Fermi level it is lowest (0.74) at +1.10 eV.", "The remaining notes are on the crystal's structure and ground state.", "A non-collinear magnetic order, of which none was calculated, is likely to be lower.", "In its magnetic order, a distortion strains the crystal by up to 0.2% and shifts atoms by up to 0.02 Å, which is averaged out in the structure that is given."]}, "run_times": {"this_property": ["Our DFT code, r²SCAN single point with density of states (20 atoms, 160 k-points, 1,080-point k-mesh for the density of states, spin-polarised): 4.5 min on 16 vCPUs (Intel Xeon)."]}}